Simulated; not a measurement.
{"formula": "FeCo2Ga4", "space_group": "I4/mmm", "property": "magnetic moments under pressure", "method": {"name": "r²SCAN, from cells of slightly less and more volume with the shape and atoms relaxed, at 0 K", "program": "dft", "known_error": "In our tests of r²SCAN on three strongly magnetic metals, the net moment's fall with pressure was within 12% of the measured one in two of them, but three times too small in YFe₂, and in 29 crystals whose d ln m/d ln V was 1 or more, another meta-GGA found no magnetic order in half, and typically differed by a factor of two in the rest."}, "notes": ["The remaining notes are on the crystal's structure and ground state.", "r²SCAN puts the magnetic metals Cr, Fe and Co too low in energy beside many of their compounds, so one that has been made can seem unstable, most of all where that element is among its competing phases.", "r²SCAN can give a metal moments that are too large, or that the real one lacks, and can choose the wrong order."], "structure": {"cell": {"a": 5.677, "c": 5.766}, "sites": [["Fe", "2a", 0, 0, 0], ["Co", "4c", 0, 0.5, 0], ["Ga", "8f", 0.25, 0.25, 0.25]], "relaxed_in": "r²SCAN", "starting_structure": "a calculated one from the Alexandria database"}, "values": {"log_moment_slope_with_log_volume": 2.29, "hydrostatic_bulk_modulus_GPa": 132}, "ground_state": {"method": "r²SCAN", "program": "dft", "energy_above_hull_meV_per_atom": 78, "magnetic_order": "ferrimagnetic"}, "notes_on_the_results": {"notes": ["With 2% less and more volume (steps of 0.02 in ln V), and the shape and atoms relaxed, in the same magnetic order, the pressure changes by +2.77 and −2.52 GPa, which is a bulk modulus of 132 GPa. Each 1% of volume changes a by 0.34% and c by 0.31%.", "The integral of the spin density's size, which is 0.70 μB per atom, changes by −4.69% when squeezed and by +4.46% when stretched, so d ln m/d ln V is 2.29. The net moment changes by +0.004 and −0.002 μB per formula unit."]}, "run_times": {"this_property": ["r²SCAN relaxation in a fixed cell, 5 runs (7 atoms, 864 k-points, spin-polarised, 1 step): 9 to 14 s each on 16 vCPUs (AMD EPYC), summing to 60 s."]}}